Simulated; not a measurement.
{"material": "Pm-3m HfRu(110) on P6₄22 TaSi₂(10-10)", "family": "joints between two conductors", "design": {"substrate": "TaSi2", "film": "HfRu", "fit": 1}, "method": "One abrupt interface between two stoichiometric slabs in vacuum, at 0 K, with the film strained to the substrate. Indices are on the axes of each space group's standard setting. Each crystal was relaxed beforehand in r²SCAN+rVV10 in VASP. The learned potential PET-MAD ranked its faces and endings, and with D3 chose the arrangement, and but for magnetic metals and some other magnets set the film's thinning and inner displacements and each slab's far face, which DFT holds as they are. r²SCAN+rVV10 in our DFT code (PAW, 480 eV, dipole correction) relaxed up to 6 Å on each side of the interface, and the same atoms of each slab alone, for up to three pairs of endings. The values are those of the pair with the highest work of separation less the cost of its two cuts, which is the potential's less what the bare slabs gain in DFT.", "check_against_measurements": {"summary": "The works were compared with published values for 30 pairs. The 6 pairs of solid elements, whose values rest on estimated surface energies, were 0.27 J/m² off (root mean square), but the 24 of a metal on a carbide, nitride or boride, mostly measured as liquid drops and then raised by 28% (the median by which the solid metals' calculated surface energies exceed their liquids' measured surface tensions), were 1.3 J/m² too high on average, and their differences hardly beat predicting none (1.15 against 1.26 J/m²). The work functions of 41 faces, nearly all of elements, were 0.31 eV off, and 0.11 eV too low on average. Works between other compounds, and the distance, are unchecked. About a fifth of the library was added after this comparison: most of its magnets, ordered alloys and semimetals, every crystal of over 24 atoms, and those with Pr, Nd or a noble gas.", "properties": {"work of separation": {"bar": "missed, with an error in a change of 1.18 J/m², against a bar of 0.45 and 1.44 for predicting no change", "least_change_taken_as_resolved": "1.45 J/m²"}, "contact potential": {"bar": "missed, with an error in a change of 0.41 eV, against a bar of 0.30 and 0.82 for predicting no change", "least_change_taken_as_resolved": "0.45 eV"}}}, "warnings": ["Nothing tests how far the two crystals would react in time, or whether this interface could be grown. Other faces, endings or oxygen contents can give very different values."], "substrate": {"formula": "TaSi2", "space_group": "P6_422", "lattice_lengths_A": [4.767, 4.767, 6.553], "face": "(10-10)", "cells_in_the_ending": 1, "outer_planes_before_relaxing": "Si₂, Si at 0.7 Å, Ta₂ at 1.4 Å, Si at 2.2 Å", "on_the_relaxed_bare_face": "each element's outermost atom lies at a depth of 0.0 Å for Si and 1.2 Å for Ta", "bare_work_function_eV": 4.48}, "film": {"formula": "HfRu", "space_group": "Pm-3m", "lattice_lengths_A": [3.219, 3.219, 3.219], "face": "(110)", "cells_in_the_ending": 1, "outer_planes_before_relaxing": "HfRu, HfRu at 2.3 Å", "on_the_relaxed_bare_face": "each element's outermost atom lies at a depth of 0.0 Å for Hf and 0.1 Å for Ru", "note": "The lattice lengths are the unstrained crystal's, and the bare levels the strained film's.", "bare_work_function_eV": 4.39}, "fit": "2 cells of HfRu(110) on 1 of TaSi₂(10-10), with [1-10] along [1-210], in 31.2 Å² and 51 atoms; the film is strained by +4.7% and +1.8% in the plane and −2.7% along its normal", "values": {"work_of_separation_J_per_m2": 4.43, "shortest_distance_across_A": 2.36, "contact_potential_eV": -0.09}, "standard_errors": {"work_of_separation_J_per_m2": 0.03, "contact_potential_eV": 0.32, "shortest_distance_across_A": 0.04}, "definitions": {"work_of_separation_J_per_m2": "The energy to part the interface into two relaxed slabs, with the film still strained.", "shortest_distance_across_A": "The shortest distance between an atom of the substrate and one of the film.", "contact_potential_eV": "The film's work function less the substrate's, on the bare faces that join.", "standard_errors": "Rough allowances for tied endings, a field in a slab, charge in r²SCAN's bands or a semimetal's gap on the k-mesh. They aren't statistical, and leave out the method's own error."}, "search": ["the learned potential PET-MAD, with D3's dispersion, relaxed 32 placings of 2 pairs of endings, and has a work of separation of 4.80 J/m² for this one", "TaSi₂ ends, before relaxing and in one cell of its face, in Si₂, Si at 0.7 Å, Ta₂ at 1.4 Å, Si at 2.2 Å", "HfRu ends, before relaxing and in one cell of its face, in HfRu, HfRu at 2.3 Å"], "other_endings": ["in the same DFT with TaSi₂ ending in Ta, Si₂ at 0.7 Å, Si at 1.3 Å, Ta₂ at 2.1 Å, which ranks 0.07 J/m² behind: contact potential +0.55 eV and work of separation 4.36 J/m², with a bare work function of 3.84 eV for TaSi₂ and Ru–Ta nearest across (its joined cell's furthest atom, of Si, moved 1.12 Å)", "another pair of endings ties with the first, in this ranking or in the potential's alone, so its values could have come first"], "bonding": "shortest distance across 2.36 Å (Ru–Si, the film's atom first); contacts within 1.17 times their covalent radii and 0.7 Å of both atoms' shortest: Ru–Si 12.8 per nm² at 2.36–2.61 Å, Hf–Si 22.4 per nm² at 2.61–3.33 Å", "structure": {"cell_A": [[4.767, 0.0, 0.0], [0.0, 6.553, 0.0], [0.0, 0.0, 38.4]], "symbols": "Ta Si Si Si Ta Ta Si Si Si Ta Si Si Si Ta Ta Si Si Si Ta Si Si Si Ta Ta Si Si Si Hf Ru Hf Ru Hf Ru Hf Ru Hf Ru Hf Ru Hf Ru Hf Ru Hf Ru Hf Ru Hf Ru Hf Ru", "substrate_atoms": 27, "positions_from_the_learned_potential_A": [[2.38, 4.37, 7.23], [3.48, 0.06, 7.54], [1.29, 2.12, 7.54], [0.0, 4.37, 8.18], [1.2, 6.54, 8.99], [3.57, 2.2, 9.0], [2.38, 4.37, 9.82], [1.23, 2.19, 10.36], [3.54, 6.55, 10.36], [4.77, 4.37, 11.07], [1.25, 0.0, 11.69], [3.52, 2.18, 11.7], [2.38, 4.37, 12.34], [3.58, 0.0, 13.09], [1.19, 2.18, 13.09], [0.0, 4.37, 13.86], [3.62, 2.21, 14.47], [1.14, 6.53, 14.47], [2.38, 4.37, 15.16], [3.65, 0.04, 15.72], [1.12, 2.15, 15.72], [4.76, 4.37, 16.52], [1.2, 6.51, 17.17], [3.57, 2.22, 17.18], [2.39, 4.37, 18.12], [1.17, 2.33, 18.18], [3.6, 6.4, 18.18], [2.38, 1.1, 31.17], [0.0, 2.74, 31.01], [0.0, 1.1, 28.99], [2.39, 2.74, 28.96], [2.38, 1.1, 26.72], [0.0, 2.74, 26.72], [0.0, 1.1, 24.51], [2.39, 2.74, 24.51], [2.38, 1.09, 22.32], [0.02, 2.76, 22.26], [0.0, 1.09, 20.16], [2.42, 2.75, 20.15], [2.38, 4.37, 31.17], [0.0, 6.01, 31.01], [0.0, 4.38, 28.99], [2.39, 6.01, 28.96], [2.38, 4.37, 26.72], [0.0, 6.01, 26.72], [0.0, 4.37, 24.5], [2.38, 6.0, 24.51], [2.39, 4.37, 22.26], [4.75, 5.98, 22.26], [0.0, 4.37, 19.69], [2.35, 5.98, 20.14]], "relaxed_positions_A": [[2.38, 4.37, 7.23], [3.48, 0.06, 7.54], [1.29, 2.12, 7.54], [0.0, 4.37, 8.18], [1.2, 6.54, 8.99], [3.57, 2.2, 9.0], [2.38, 4.37, 9.82], [1.23, 2.19, 10.36], [3.54, 6.55, 10.36], [4.77, 4.37, 11.07], [1.25, 0.0, 11.69], [3.52, 2.18, 11.7], [2.38, 4.37, 12.34], [3.58, 0.0, 13.09], [1.19, 2.18, 13.09], [0.0, 4.37, 13.85], [3.63, 2.19, 14.51], [1.14, 6.54, 14.51], [2.38, 4.37, 15.14], [3.64, -0.01, 15.79], [1.13, 2.19, 15.79], [4.77, 4.37, 16.49], [1.2, 6.51, 17.24], [3.57, 2.23, 17.24], [2.39, 4.37, 18.22], [1.17, 2.31, 18.29], [3.6, 6.43, 18.29], [2.39, 1.09, 31.25], [0.0, 2.73, 31.09], [0.0, 1.09, 29.08], [2.39, 2.73, 29.04], [2.39, 1.09, 26.81], [0.0, 2.73, 26.81], [0.0, 1.09, 24.6], [2.39, 2.74, 24.61], [2.39, 1.09, 22.42], [0.02, 2.76, 22.38], [0.0, 1.09, 20.28], [2.42, 2.72, 20.24], [2.39, 4.37, 31.25], [0.0, 6.01, 31.09], [0.0, 4.37, 29.08], [2.39, 6.01, 29.04], [2.39, 4.37, 26.81], [0.0, 6.01, 26.81], [0.0, 4.37, 24.59], [2.38, 6.0, 24.61], [2.39, 4.37, 22.34], [4.75, 5.98, 22.38], [0.0, 4.37, 19.82], [2.36, 6.01, 20.24]], "largest_force_eV_per_A": 0.037}, "run_times": ["structure search with the learned potential PET-MAD and D3 (51 atoms): 113 s on 16 vCPUs (AMD EPYC).", "r²SCAN+rVV10 relaxation of a slab in our DFT code, 5 runs (24 to 51 atoms): 52 to 143 s each on 16 vCPUs (AMD EPYC, Intel Xeon).", "r²SCAN+rVV10 single point of a slab in our DFT code, 5 runs (24 to 51 atoms): 19 to 96 s each on 16 vCPUs (AMD EPYC, Intel Xeon)."]}